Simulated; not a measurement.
{"formula": "Sc2FeGa8", "space_group": "P4/mmm", "property": "altermagnetism and spin splitting", "method": {"name": "r²SCAN", "program": "dft", "known_error": "Its classing of a given order agreed with a second analysis for all 137 antiferromagnets in our tests, so it is as sure as the calculated order and structure."}, "notes": ["In the calculated order, spins are opposed in all of the Fe–Fe pairs at 4.09 Å and in none at 5.79 Å. The real crystal's pattern can be another.", "The remaining notes are on the crystal's structure and ground state.", "r²SCAN puts the magnetic metals Cr, Fe and Co too low in energy beside many of their compounds, so one that has been made can seem unstable, most of all where that element is among its competing phases.", "r²SCAN can give a metal moments that are too large, or that the real one lacks, and can choose the wrong order."], "structure": {"cell": {"a": 4.093, "c": 10.766}, "sites": [["Sc", "2g", 0, 0, 0.3111], ["Fe", "1a", 0, 0, 0], ["Ga", "2e", 0, 0.5, 0.5], ["Ga", "2h", 0.5, 0.5, 0.3085], ["Ga", "4i", 0, 0.5, 0.1232]], "relaxed_in": "r²SCAN", "starting_structure": "a calculated one, made by putting other elements into a structure from the Materials Project or the Crystallography Open Database and relaxing it with the learned potential PET-OMat"}, "values": {"is_altermagnet": false, "largest_spin_moment_within_a_sphere_μB": 1.87}, "ground_state": {"method": "r²SCAN", "program": "dft", "energy_above_hull_meV_per_atom": 3, "magnetic_order": "antiferromagnetic"}, "notes_on_the_results": {"notes": ["It isn't an altermagnet, since a translation takes one spin's atoms to the other's, which makes the two spins' bands the same at every k-point. None of the orders that were searched is one."]}}